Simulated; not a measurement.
{"material": "amorphous SiO₂/largely crystalline HfO₂ with an oxide layer of 50% Ca and 50% V", "family": "dipole layers between amorphous silica and largely crystalline hafnia", "design": {"dopant": "V", "codopant": "Ca", "share": 50}, "added_cations_1e14_per_cm2": {"Ca": 3.63, "V": 3.63}, "method": "Learned potentials made this structure. NEP89 quenched the two films, and PET-MAD relaxed them, and then, with every mass set to 25 u, melted the middle of the stack at 5000 K, held it at 3200 K for 4.5 ps, cooled it to 1400 K in 9 ps and then to 100 K, and relaxed it. r²SCAN at 500 eV (PAW, Γ point, dipole correction) then relaxed it for up to 12 steps, towards 0.12 eV/Å. Atoms tagged 0 stayed where the potentials put them, and those tagged 2 moved as one body. The undoped stacks' and crystalline oxides' values were calculated beforehand in the DFT code, with the same PAW files. A threshold shift is the vacuum step of a blank, which is the same stack with a layer of HfO₂, less this stack's.", "check_against_measurements": "This method missed its check: for six elements, differences between mean shifts were 0.32 V off, where 0.25 was allowed and predicting no change gives 0.44. That supports a large change's direction, and not its size. The other quantities are unchecked. No measured shift was compared for Ca. No measured shift was compared for V.", "limits": "There is no silicon channel, gate metal or fixed charge, and the layer was put at the interface by hand. The potentials have no explicit long-range electrostatics. PET-MAD's energies favour large dipoles more than r²SCAN's do, so it probably exaggerates differences between layers. The slab's free faces can set its gap. The melt's height is fixed by an assumed volume for each oxide, which the added thickness mostly repeats.", "note": "This is one small glass. Its step scatters from glass to glass by 0.6 to 1.2 V, depending on the layer, so only the mean of many is a prediction. A state's shares are as the DFT code divides it among the atoms, and another division would give other shares.", "zero_of_the_shifts": "The blank only adds HfO₂ to HfO₂, which should shift nothing, yet its vacuum step lies 0.26 ± 0.05 V from that of the stack with no layer, for an unknown cause. So the zero of these shifts is unsure by about that much, and those from the blank were mostly more negative than the measured ones.", "threshold_shift_of_all_cells_V": {"mean": -0.454, "standard_error": 0.074, "cells": 126, "mean_from_the_stack_with_no_layer": -0.197}, "r2SCAN": {"vacuum_step_hafnia_less_silica_eV": 0.514, "slab_gap_eV": 2.197, "highest_filled_state_shares": {"Si": 0.0, "O": 0.95, "Hf": 0.05, "V": 0.0, "Ca": 0.0}, "lowest_empty_state_shares": {"Si": 0.0, "O": 0.27, "Hf": 0.03, "V": 0.71, "Ca": 0.0}, "threshold_shift_V": -1.933, "largest_force_left_eV_per_angstrom": 0.502, "dopants": {"Ca": {"effective_coordination_number": 5.15, "oxygen_bond_angstrom": 2.346, "share_of_its_oxygens_on_Si": 0.71, "share_of_its_oxygens_on_Hf": 0.65}, "V": {"effective_coordination_number": 3.88, "oxygen_bond_angstrom": 1.736, "share_of_its_oxygens_on_Si": 0.12, "share_of_its_oxygens_on_Hf": 0.69}}, "Si_O_Si_bridges": 42, "oxygens_on_one_Si": 13, "O_O_bonds": 0}, "structure_from_the_learned_potentials": {"cell_angstrom": [10.5, 10.5, 29.0], "elements": "Si O O Si Si Si Si O O Si Si O Si O O O O O O Si O O Si O O O O Si O Si O Si O O O O O O Si O O O Si O Si O Si Si O Si O Si Si O O Si O O O O O O O Si O Si O O O O O O O O O Hf Hf Hf O O O Hf O Hf O Hf O Hf Hf Hf O O O Hf O O Hf Hf O O Hf Hf O O O Hf O O Hf O O Hf O O O O O Hf Hf O O Hf O O Hf O O Hf Hf O O O O O O O O O O O Hf O O O O V O Ca Ca Ca O V O O Ca O O O O O O O V O O V", "tags": "0001100000110101011101100110010111110111010011111000110111100100101010101212122222122221221121121121212111221112112121221122122221112112112111221111111111111111111111", "positions_angstrom": [[0.76, 0.581, 5.754], [4.452, 4.374, 7.92], [8.65, 3.185, 6.643], [4.085, 3.592, 11.872], [6.473, 7.328, 10.411], [4.683, 7.5, 6.453], [5.706, 1.906, 5.846], [0.191, 9.733, 6.46], [2.17, 0.05, 5.101], [8.631, 1.666, 6.054], [4.562, 9.726, 13.012], [4.832, 7.462, 10.208], [9.533, 9.768, 7.603], [0.654, 4.748, 13.478], [4.379, 6.017, 5.84], [6.887, 6.484, 11.684], [1.183, 1.844, 6.679], [6.054, 6.114, 14.34], [8.778, 4.234, 11.216], [9.925, 4.994, 10.365], [5.341, 3.475, 5.582], [5.746, 10.036, 8.989], [5.048, 7.297, 14.791], [3.704, 10.429, 7.356], [3.813, 7.754, 7.809], [3.216, 10.06, 12.146], [10.188, 6.627, 10.212], [9.352, 4.511, 7.247], [2.787, 3.875, 5.943], [1.581, 5.217, 12.285], [4.206, 8.718, 5.463], [10.074, 5.652, 14.696], [10.178, 10.062, 9.05], [5.578, 3.726, 12.44], [10.38, 6.608, 18.342], [5.639, 10.122, 11.857], [7.197, 1.58, 5.304], [6.997, 1.188, 10.58], [3.287, 4.299, 9.028], [7.278, 8.786, 10.587], [8.646, 0.603, 7.296], [0.875, 4.464, 10.959], [1.56, 3.396, 6.89], [2.054, 3.38, 8.436], [3.458, 7.316, 9.324], [3.1, 4.72, 12.469], [0.884, 7.638, 10.807], [3.055, 0.833, 11.124], [2.123, 8.128, 9.849], [7.62, 7.162, 7.602], [9.89, 1.242, 5.061], [4.726, 0.668, 8.386], [6.448, 10.206, 10.454], [1.564, 0.673, 10.57], [8.622, 8.436, 7.599], [0.094, 0.001, 10.586], [7.114, 6.698, 9.056], [3.93, 1.074, 9.744], [4.7, 8.188, 13.439], [9.582, 4.357, 8.843], [0.354, 4.46, 6.611], [0.095, 8.991, 11.342], [4.675, 0.869, 5.126], [4.265, 4.461, 6.295], [9.626, 1.13, 11.129], [3.661, 10.243, 5.731], [2.834, 5.814, 9.343], [8.454, 5.859, 7.018], [1.54, 6.824, 12.034], [5.608, 1.663, 7.463], [4.072, 3.725, 10.273], [6.298, 7.531, 6.715], [7.802, 10.305, 19.266], [6.56, 1.534, 23.937], [7.111, 4.559, 16.802], [5.122, 1.533, 22.411], [6.176, 4.786, 18.493], [10.378, 5.028, 22.407], [6.234, 10.282, 22.124], [9.005, 5.027, 23.875], [3.708, 6.788, 21.932], [10.372, 1.532, 22.408], [4.708, 3.312, 18.149], [5.12, 8.534, 22.417], [3.706, 10.286, 21.929], [7.708, 10.281, 23.509], [8.967, 3.272, 21.924], [3.716, 6.929, 19.688], [7.71, 6.78, 23.51], [7.711, 3.277, 23.507], [3.034, 7.637, 17.816], [7.211, 2.687, 18.968], [3.749, 8.538, 23.889], [7.162, 5.045, 13.128], [9.645, 3.553, 17.989], [8.96, 6.782, 21.925], [8.374, 3.189, 16.245], [5.7, 1.558, 18.447], [1.308, 8.533, 23.936], [2.47, 5.302, 19.63], [2.458, 6.782, 23.514], [8.876, 3.271, 19.815], [6.243, 3.281, 22.116], [10.23, 4.881, 20.278], [9.868, 9.074, 14.98], [0.897, 4.66, 18.488], [0.994, 3.28, 22.116], [6.566, 5.028, 23.937], [6.414, 10.358, 15.781], [10.352, 9.724, 18.41], [9.197, 6.596, 15.788], [2.459, 3.28, 23.51], [3.613, 6.737, 15.284], [4.895, 5.022, 20.268], [0.987, 6.782, 22.123], [7.806, 0.012, 14.06], [0.985, 10.283, 22.123], [9.07, 6.649, 19.822], [2.455, 10.284, 23.513], [9.001, 8.532, 23.88], [7.725, 5.082, 19.774], [6.134, 8.362, 18.152], [3.75, 1.533, 23.886], [3.716, 3.279, 21.928], [3.496, 3.414, 19.842], [6.235, 6.783, 22.126], [1.314, 5.03, 23.936], [10.372, 8.533, 22.409], [5.126, 5.03, 22.412], [8.979, 6.009, 13.434], [5.237, 8.338, 19.995], [9.326, 1.294, 16.086], [8.957, 10.283, 21.922], [9.712, 8.543, 20.411], [4.779, 1.709, 20.202], [6.561, 8.532, 23.939], [7.818, 9.312, 16.697], [5.637, 8.298, 15.913], [1.308, 1.536, 23.938], [7.809, 3.286, 13.986], [9.483, 8.107, 16.937], [7.928, 7.526, 18.443], [3.754, 5.031, 23.881], [9.0, 1.527, 23.882], [1.804, 2.961, 18.992], [9.463, 0.229, 14.786], [9.854, 4.178, 15.364], [9.936, 2.926, 12.967], [8.716, 8.244, 13.089], [8.53, 2.325, 9.668], [1.953, 5.325, 16.887], [1.796, 8.983, 18.425], [2.148, 8.319, 19.979], [6.665, 1.729, 16.427], [6.519, 1.651, 12.942], [5.418, 10.238, 17.627], [5.011, 0.2, 14.222], [1.093, 8.309, 16.73], [0.976, 6.608, 14.917], [3.454, 2.092, 12.096], [2.609, 10.328, 18.269], [10.498, 0.9, 13.693], [2.133, 6.852, 16.211], [9.843, 1.429, 20.216], [5.271, 6.524, 18.131], [9.34, 10.226, 19.797]]}, "structure_after_r2SCAN": {"cell_angstrom": [10.5, 10.5, 29.0], "elements": "Si O O Si Si Si Si O O Si Si O Si O O O O O O Si O O Si O O O O Si O Si O Si O O O O O O Si O O O Si O Si O Si Si O Si O Si Si O O Si O O O O O O O Si O Si O O O O O O O O O Hf Hf Hf O O O Hf O Hf O Hf O Hf Hf Hf O O O Hf O O Hf Hf O O Hf Hf O O O Hf O O Hf O O Hf O O O O O Hf Hf O O Hf O O Hf O O Hf Hf O O O O O O O O O O O Hf O O O O V O Ca Ca Ca O V O O Ca O O O O O O O V O O V", "tags": "0001100000110101011101100110010111110111010011111000110111100100101010101212122222122221221121121121212111221112112121221122122221112112112111221111111111111111111111", "positions_angstrom": [[0.76, 0.581, 5.754], [4.452, 4.374, 7.92], [8.65, 3.185, 6.643], [3.993, 3.564, 11.904], [6.368, 7.205, 10.358], [4.683, 7.5, 6.453], [5.706, 1.906, 5.846], [0.191, 9.733, 6.46], [2.17, 0.05, 5.101], [8.631, 1.666, 6.054], [4.416, 9.599, 12.969], [4.738, 7.433, 10.181], [9.533, 9.768, 7.603], [0.5, 4.678, 13.451], [4.379, 6.017, 5.84], [6.633, 6.164, 11.513], [1.183, 1.844, 6.679], [6.012, 6.065, 14.162], [8.708, 4.253, 11.204], [9.885, 5.009, 10.361], [5.341, 3.475, 5.582], [5.74, 10.036, 8.981], [4.865, 7.095, 14.638], [3.704, 10.429, 7.356], [3.813, 7.754, 7.809], [3.119, 10.044, 12.083], [10.138, 6.63, 10.212], [9.352, 4.511, 7.247], [2.787, 3.875, 5.943], [1.482, 5.201, 12.312], [4.206, 8.718, 5.463], [9.986, 5.548, 14.72], [10.164, 10.06, 9.026], [5.484, 3.572, 12.495], [10.223, 6.331, 18.36], [5.547, 9.987, 11.864], [7.197, 1.58, 5.304], [7.027, 1.031, 10.683], [3.277, 4.302, 9.03], [7.16, 8.635, 10.55], [8.646, 0.603, 7.296], [0.812, 4.452, 10.962], [1.56, 3.396, 6.89], [2.054, 3.38, 8.436], [3.378, 7.304, 9.304], [3.0, 4.688, 12.51], [0.808, 7.664, 10.839], [3.007, 0.827, 11.071], [2.053, 8.094, 9.836], [7.62, 7.162, 7.602], [9.89, 1.242, 5.061], [4.726, 0.668, 8.386], [6.406, 10.076, 10.484], [1.56, 0.699, 10.427], [8.622, 8.436, 7.599], [0.093, 0.028, 10.544], [7.054, 6.623, 8.996], [3.952, 1.112, 9.737], [4.435, 8.034, 13.34], [9.582, 4.357, 8.843], [0.354, 4.46, 6.611], [0.131, 9.064, 11.298], [4.675, 0.869, 5.126], [4.265, 4.461, 6.295], [9.673, 1.232, 11.025], [3.661, 10.243, 5.731], [2.759, 5.803, 9.26], [8.454, 5.859, 7.018], [1.456, 6.804, 12.051], [5.608, 1.663, 7.463], [4.053, 3.782, 10.304], [6.298, 7.531, 6.715], [7.723, 9.997, 19.247], [6.399, 1.198, 23.934], [6.979, 4.297, 16.796], [4.961, 1.196, 22.408], [6.01, 4.441, 18.484], [10.216, 4.692, 22.404], [6.073, 9.945, 22.121], [8.844, 4.69, 23.872], [3.547, 6.452, 21.929], [10.211, 1.196, 22.405], [4.507, 3.007, 18.137], [4.959, 8.198, 22.414], [3.545, 9.95, 21.926], [7.546, 9.945, 23.506], [8.806, 2.936, 21.921], [3.59, 6.595, 19.682], [7.549, 6.444, 23.506], [7.55, 2.941, 23.504], [3.022, 7.43, 17.781], [6.984, 2.375, 19.067], [3.588, 8.202, 23.886], [7.154, 4.872, 12.96], [9.447, 3.26, 17.984], [8.799, 6.446, 21.922], [8.301, 3.02, 16.178], [5.494, 1.27, 18.469], [1.147, 8.197, 23.933], [2.304, 5.015, 19.579], [2.296, 6.446, 23.511], [8.698, 2.952, 19.816], [6.082, 2.944, 22.113], [10.075, 4.553, 20.256], [9.826, 9.006, 15.211], [0.717, 4.368, 18.455], [0.833, 2.944, 22.113], [6.405, 4.692, 23.934], [6.248, 10.171, 15.807], [10.314, 9.492, 18.464], [9.116, 6.538, 15.839], [2.298, 2.944, 23.507], [3.528, 6.443, 15.231], [4.728, 4.705, 20.248], [0.826, 6.446, 22.12], [7.655, -0.197, 14.173], [0.824, 9.947, 22.12], [8.9, 6.323, 19.839], [2.294, 9.947, 23.51], [8.84, 8.196, 23.876], [7.57, 4.768, 19.731], [5.98, 8.035, 18.132], [3.589, 1.197, 23.882], [3.554, 2.943, 21.925], [3.302, 3.112, 19.839], [6.074, 6.447, 22.122], [1.153, 4.694, 23.933], [10.21, 8.197, 22.406], [4.965, 4.694, 22.409], [8.805, 5.896, 13.533], [5.116, 8.002, 19.969], [9.237, 1.147, 16.068], [8.796, 9.947, 21.919], [9.584, 8.218, 20.4], [4.571, 1.393, 20.194], [6.4, 8.195, 23.936], [7.659, 8.961, 16.595], [5.564, 8.065, 15.73], [1.147, 1.2, 23.935], [7.816, 3.117, 13.903], [9.442, 7.976, 17.14], [7.799, 7.31, 18.503], [3.593, 4.695, 23.878], [8.839, 1.191, 23.879], [1.616, 2.676, 18.958], [9.363, 0.071, 14.779], [9.791, 4.123, 15.485], [9.939, 2.741, 12.879], [7.833, 7.792, 14.493], [8.368, 2.361, 9.704], [1.845, 5.117, 16.906], [1.758, 8.76, 18.446], [2.061, 8.005, 19.965], [6.535, 1.509, 16.461], [6.438, 1.478, 13.016], [5.303, 9.929, 17.626], [4.88, 0.017, 14.223], [1.034, 8.065, 16.81], [0.893, 6.465, 14.952], [3.302, 2.088, 12.062], [2.574, 10.114, 18.316], [10.373, 0.716, 13.635], [2.075, 6.624, 16.243], [9.699, 1.125, 20.225], [5.155, 6.193, 18.098], [9.219, 9.923, 19.859]]}, "run_times": ["melt and quench of 2 cells with the learned potential PET-MAD, 64 runs (166 atoms): 2,355 to 5,177 s each on 4 vCPUs (AMD EPYC, Intel Xeon).", "r²SCAN relaxation, 128 runs (166 atoms): 123 to 894 s each on 16 vCPUs (AMD EPYC, Intel Xeon).", "HSE06 single point, 4 runs (166 atoms): 862 to 1,132 s each on 16 vCPUs (Intel Xeon)."]}